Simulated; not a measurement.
{"formula": "Ba6Co2ON6", "space_group": "R-3", "property": "electric field gradients and quadrupole couplings", "method": {"name": "r²SCAN", "program": "dft", "known_error": "In our tests on 74 crystals, none a known magnet or with a U, 83 quadrupole couplings lay typically 10% from the measured ones, but small ones can be far off, and in four salts with nearly degenerate d orbitals Fe's Mössbauer splittings were mostly 1.6 to 3 times too large."}, "notes": ["The gradients are for atoms at rest. Vzz is the tensor's principal value of largest size. A coupling is the size of eQVzz/h, for the isotope's tabulated quadrupole moment Q (Stone, IAEA, INDC(NDS)-0833, 2021).", "The remaining notes are on the crystal's structure and ground state.", "r²SCAN can give a metal moments that are too large, or that the real one lacks, and can choose the wrong order."], "caution": "Some of these results are doubtful; see the notes after them.", "values": {"sites": {"Ba": {"Vzz_1e21_V_per_m2": -9.54, "asymmetry": 0.6, "isotope": "137Ba", "quadrupole_coupling_size_MHz": 54.4, "highest_NQR_line_MHz": 28.8}, "Co": {"Vzz_1e21_V_per_m2": 2.43, "asymmetry": 0.65, "Vzz_axis": "at right angles to c (towards a neighbouring N)", "isotope": "59Co", "quadrupole_coupling_size_MHz": 24.7, "highest_NQR_line_MHz": 5.06}, "O": {"Vzz_1e21_V_per_m2": -0.22, "asymmetry": 0.72, "isotope": "17O", "quadrupole_coupling_size_MHz": 0.134, "highest_NQR_line_MHz": 0.037}, "N": {"Vzz_1e21_V_per_m2": -1.6, "asymmetry": 0.48, "isotope": "14N", "quadrupole_coupling_size_MHz": 0.79, "highest_NQR_line_MHz": 0.688}}}, "structure": {"cell": {"a": 7.941, "c": 17.164}, "sites": [["Ba", "18f", 0.0173, 0.4169, 0.7491], ["Co", "6c", 0, 0, 0.248], ["O", "3a", 0, 0, 0], ["N", "18f", 0.0059, 0.219, 0.247]], "relaxed_in": "r²SCAN", "starting_structure": "a calculated one from the Open Quantum Materials Database"}, "ground_state": {"method": "r²SCAN", "program": "dft", "energy_above_hull_meV_per_atom": 35, "magnetic_order": "ferromagnetic", "kind_of_order_is_decided_in_this_method": false}, "notes_on_the_results": {"notes": ["By Löwdin's projections, Co's d orbitals hold 7.33 electrons, and dxy + dx²−y² − (dxz + dyz)/2 − dz² is +0.29, with z along the axis of Vzz. These counts move charge from anions to cations, so they compare only between sites with like neighbours, and to about 0.03 electron. A positive imbalance makes Vzz more positive, but uneven p orbitals, which aren't counted, often outweigh it.", "At Ba, O and N, a coarser mesh of k-points may change the gradient by up to a quarter, or by 0.04 × 10²¹ V/m² where it is small.", "The gradients are those of the magnetic state, whose order, uneven filling of the orbitals or slight distortion can give a site a gradient or an asymmetry that the structure's symmetry forbids. Where it makes a site's atoms differ, the largest is given. Vzz runs from −9.54 to −7.82 at Ba and from −1.60 to −1.00 at N. An NQR line leaves out the hyperfine field of that order, which would split it.", "The remaining notes are on the crystal's structure and ground state.", "The magnetic order is undecided, since the lowest states are too close to rank with confidence.", "A distortion to a lower symmetry strains the crystal by up to 0.5% and shifts atoms by up to 0.03 Å, which is averaged out in the structure that is given.", "The ground state's Fermi level lies about 0.9 eV above a gap of about 0.4 eV, with 2 electrons between them for every 15 atoms.", "Without a U, r²SCAN may turn an insulating nitride with moments into a metal: in our tests HSE06 opened a gap of over 0.3 eV in 12 of 40 such metals."]}, "run_times": {"this_property": ["r²SCAN single point with electric field gradients, 2 runs (15 atoms, spin-polarised): 2.5 min (7×7×7 k-mesh) and 3.9 min (576 k-points) on 16 vCPUs (AMD EPYC).", "r²SCAN single point (15 atoms, 7×7×7 k-mesh, spin-polarised): 2.9 min on 16 vCPUs (AMD EPYC).", "Together these used 2.5 vCPU-hours."]}}